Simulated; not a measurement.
{"film": "amorphous InGaZnO₄ (cooled at 3 K/ps)", "defect": "one H in an oxygen vacancy", "method": "Plane-wave PAW DFT in VASP 6.6.1, with the potentials In_d, Ga_d_GW, Zn, O and H, at 450 eV, in a periodic amorphous cell of about 72 metal atoms, made self-consistent at the one k-point (¼, ¼, ¼). Each run begins with a rough one in PBEsol, which in a charged cell gives a BRMIX warning, as it starts from neutral atoms. Every run is a single point at a structure that r²SCAN relaxed in our DFT code, in a cell that a learned potential had quenched. A defect's structure is a minimum from a search about one site. It needn't be the lowest there, nor its charge the stable one. The cell has one defect for about 100 O, and a uniform background cancels any charge. Its O are matched to the perfect film's by the least movement, which also names any vacant site, and a distance from the defect is from the nearest of that site and its H. r²SCAN and LAK are meta-GGAs, and HSE06 is a screened hybrid. A shift is a core electron's binding energy, as XPS sees it, less its element's mean in the perfect cell. An initial-state shift has no hole, and is that of the depth of r²SCAN's 1s level, for the metals too. A shift with the hole comes from the cost in total energy of taking an electron from one atom's O 1s, In 3d, Ga 2p or Zn 2p shell and out of the cell, while the valence electrons relax, without spin, and the atoms and the other core electrons are held. That cost less the 1s level's depth is set against its mean over eight O, or two atoms of that metal, drawn at random from the perfect cell, and the difference is added to the initial-state shift. A defect's cell is aligned with the perfect one on the levels of the half of the atoms that lie furthest from the defect. The atoms described are any hydroxyl's O, the nearest metal to any H on metal and, where electrons are trapped, the nearby metal or pair of metals whose spheres gain most s electrons in r²SCAN. Beside an H, those must also match the metals that hold the electrons in our DFT code. If that leaves no O or no metal, the most changed one is added, which is that within 4 Å whose 1s level the defect moves most, up or down. In, Ga and Zn count as bonded to O within 2.65, 2.35 and 2.5 Å, and to H within 2.45, 2.2 and 2.25, and H to O within 1.3.", "film's_making": "The film is modelled by 8 cubic, periodic and stoichiometric cells of 168 atoms, with no surface and no hydrogen of their own. A learned potential cooled each from a melt, at 3 K/ps from 1,900 to 700 K, at no pressure. r²SCAN relaxed the cells to zero pressure, though a cube keeps a shear stress of about 1 GPa, and aged them: it put a vacancy (neutral, and +2) or a proton at each O, or a hydride beside each metal atom, relaxed, undid that and relaxed again, and kept any form that was over 0.04 eV lower with no O–O or metal–metal bond. A wider search can still find lower ones. A sputtered or ALD film isn't made so, and its structure may differ.", "known_errors": "An initial-state shift can have the wrong sign beside a defect: in our first 450 or so defects, r²SCAN's hole added 0.4 to 1.0 eV at a hydroxyl, and took 0.3 to 1.0 eV from a metal with trapped electrons, 0.2 ± 0.1 from a hydride's metal and 0.1 ± 0.2 from an O beside a vacancy. Beside a charged defect that was alone, with no free carriers, the shifts would be roughly 0.2 eV higher for each positive charge and lower for each negative one, which can be 100% of them, and that isn't added. The few drawn atoms leave the zero of the shifts with a hole unsure by about 0.04 eV, or 8% of a shift of 0.5 eV. In five defects' cells, a cutoff of 600 eV or four k-points moved r²SCAN's shifts by at most 0.01 eV, or 2% of their mean size. Between gases, such shifts were within about 5% of those of PySCF with all electrons, though each metal had only two or three gases. No larger cell was tried, and no second code has repeated a film.", "lab_check": "Against hydroxyls' measured O 1s shifts in eight crystalline hydroxides and oxyhydroxides, r²SCAN's were 14% (0.16 eV) off on average, mostly too small, which passes our bar of 25%. LAK's and HSE06's were 12% off. In amorphous InGaZnO₄, ZnGa₂O₄ and ZnAl₂O₄, seven separations of O 1s from a metal's line, less the same in that metal's own oxide, were 92% (0.23 eV) off in r²SCAN, which misses that bar, though the sources themselves scatter by 0.1 to 0.3 eV. The shifts of metal–metal bonds in GaSe and InSe had the right sign and were 33% too small, but are too few for a test. No shift at a vacancy or a hydride was checked.", "series": "XPS shifts: single H atoms in oxygen vacancies in amorphous InGaZnO₄ (cooled at 3 K/ps)", "cell": {"name": "cell 6, site 148", "atoms_with_no_defect": "In24 Ga24 Zn24 O96", "side_Å": 12.9, "film's_density_g/cm³": 5.88}, "charge": "+1", "hydrogen_is": "H on metal", "metals_about_the_vacant_site_in_the_perfect_film": "InGaZn", "atoms_within_4_Å_of_the_defect_or_described_below,_by_their_numbers_in_this_cell,_xyz_in_Å": "the vacant site: 0.29 -0.06 0.05; H 167: 0.00 0.00 0.00; Ga 47: -0.63 -0.08 -1.58; Zn 56: -0.48 1.04 1.37; In 13: 1.54 -1.73 0.66; O 115: -0.39 -2.68 0.56; O 155: -0.82 1.61 -2.19; O 147: -0.26 2.82 0.61; O 103: -2.23 -0.99 -1.60; O 113: 0.55 -0.75 -2.80; O 140: 3.01 -0.32 1.24; O 117: -2.25 0.81 2.14; O 112: 2.23 -2.27 -1.26; O 127: 0.27 0.97 3.12; O 153: 2.53 2.39 -0.22; O 108: 0.78 -1.92 2.79; Ga 25: -0.51 3.11 -1.24; Ga 34: 3.68 0.99 0.06; Ga 38: -0.92 -2.74 2.33", "atoms": [{"line": "O 1s of atom 115", "is": "the most changed O within 4 Å", "neighbours_(and_how_many_O_each_metal_has)": "Ga at 1.85 Å (4 O), Zn at 1.90 Å (3 O), In at 2.15 Å (5 O)", "from_the_defect_Å": 2.75, "in_the_perfect_film": "Ga at 1.84 Å (4 O), Zn at 1.88 Å (3 O), In at 2.20 Å (6 O)", "moved_from_there_Å": 0.22, "initial-state_shift_in_r²SCAN_eV": 0.33, "of_which_the_change_from_the_perfect_film_eV": 0.42, "shift_with_the_hole_eV": {"r²SCAN": 0.36, "LAK": 0.38, "HSE06": 0.41}}, {"line": "Ga 2p of atom 47", "is": "the nearest metal to an H on metal", "neighbours": "O at 1.80, 1.83 and 1.83 Å; H at 1.70 Å; nearest metal Zn at 3.16 Å", "from_the_defect_Å": 1.7, "in_the_perfect_film": "O at 1.82, 1.82, 1.86 and 1.86 Å; nearest metal Ga at 3.19 Å", "moved_from_there_Å": 0.08, "initial-state_shift_in_r²SCAN_eV": 0.81, "of_which_the_change_from_the_perfect_film_eV": 0.72, "shift_with_the_hole_eV": {"r²SCAN": 0.62, "LAK": 0.61, "HSE06": 0.69}}], "other_atoms_within_4_Å": {"columns": "the atom (and its neighbours), its distance from the defect in Å, its initial-state shift in r²SCAN, and the change in that from the perfect film, in eV", "rows": ["Zn 56 (3 O and 1 H, was 4 O) 1.79 0.87 1.12", "In 13 (5 O and 1 H, was 6 O) 2.17 0.56 0.44", "O 155 (Ga2Zn) 2.84 0.28 0.18", "O 147 (InGaZn2) 2.90 0.69 0.22", "O 103 (InGa2) 2.91 0.60 0.14", "O 113 (InGa2) 2.95 0.60 0.10", "O 140 (In2Ga, was In2Ga2) 2.98 0.33 -0.10", "O 117 (InGaZn2) 3.21 -0.13 0.14", "O 112 (In3Zn) 3.22 0.02 0.00", "O 127 (InGaZn) 3.24 -0.25 0.23", "O 153 (InGaZn) 3.32 -0.24 0.15", "O 108 (In2Ga2) 3.35 0.86 0.14", "Ga 25 (4 O) 3.38 0.03 0.07", "Ga 34 (4 O) 3.54 -0.06 0.05", "Ga 38 (4 O) 3.71 0.28 0.10"]}, "initial-state_shifts_in_r²SCAN_of_the_cell's_95_O": {"mean_change_from_the_perfect_film_of_the_11_within_4_Å_eV": 0.15, "greatest_eV": {"here": 1.24, "at_the_same_sites_in_the_perfect_film": 0.91}, "number_over_+0.8_eV": {"here": 4, "at_the_same_sites_in_the_perfect_film": 2}}, "rough_addition_to_the_shifts_beside_the_defect_if_it_were_alone,_with_no_background_or_free_carriers,_as_a_point_charge_in_the_film's_calculated_static_permittivity_eV": 0.2, "mean_seconds_for_one_hole_on_16_vCPUs,_with_the_last_two_starting_from_r²SCAN's_orbitals": {"the start in PBEsol": 333, "r²SCAN": 637, "LAK": 631, "HSE06": 3274}, "run_times": ["r²SCAN ground state, with core levels and field gradients, in VASP, 2 runs (168 atoms): 749 to 799 s each on 16 vCPUs (AMD EPYC, Intel Xeon).", "single points with a core hole in r²SCAN, then LAK, then HSE06, in VASP, 2 runs (168 atoms): 3,757 to 5,996 s each on 16 vCPUs (AMD EPYC, Intel Xeon).", "LAK ground state, with core levels and field gradients, in VASP (168 atoms): 960 s on 16 vCPUs (Intel Xeon).", "HSE06 ground state, with core levels and field gradients, in VASP (168 atoms): 2,820 s on 16 vCPUs (AMD EPYC)."]}